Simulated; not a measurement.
{"series": "Guests put into the same voids of amorphous Ta₂N, in which only the guest changes", "guest": "Li", "host": "amorphous Ta₂N", "what": "One extra Li atom, put in turn into each cell's roomiest void and the roomiest that lies 4.5 Å or more from that, and the lowest way that was found out of the place in which it comes to rest. That can be the site of a host atom, which it has pushed away. These are single hops, often uphill or with neighbours moving too, and not a path across the film.", "method": "Plane-wave PAW DFT in our DFT code, in neutral cells at the host's own lattice, with a Gaussian smearing of 0.1 eV and no vibrational terms. r²SCAN relaxed the atoms to about 0.025 eV/Å, and ran climbing-image elastic bands to 0.06, at the one k-point (¼, ¼, ¼) and without the program's default test that a top has only one unstable direction. Its energies are single points with a search for lower electronic states, on a shifted 2×2×2 mesh, with a smooth cutoff centred on 510 eV, and are extrapolated to no smearing. PBEsol and RPBE have the same structures, scaled to the host's volume in that functional, with no relaxation or search of their own, so a very low barrier can come out negative. They start from r²SCAN's state, or for a foreign guest from V to Ni afresh, with a moment on it.", "search": "The learned potential PET-MAD-S 1.6 let the guest fall, up to six times, to any lower state that it found within 2 Å or behind a barrier under 0.3 eV. It then pulled it in up to 16 directions until it rested in a well 2 Å or more away, and relaxed up to six of those paths. r²SCAN ran up to four of the lowest. From r²SCAN's start, another learned potential then made bands to up to 32 points around the guest, and r²SCAN ran up to three of the lowest. Where r²SCAN met a lower start, both searches proposed again from there, for up to six rounds in all. r²SCAN's lowest band from the last start that moves the guest 1.8 Å or more is given, with any that ends in a well preferred. In 1 of the voids a like guest's result pointed to a much lower path or site, so its path, or its whole structure with this guest in its place, was tried too, with more rounds from any lower start. ", "definitions": "The solution energy is the cell's with the guest, less the host's and that of an atom of the guest's element. Where the host relaxed to a lower state once the guest was taken out, that state is the reference (host_settled_by_eV). The barrier is the path's top over its start, and the top over the element is the sum of those two. Any settling of the glass along the path counts in its top and end. An element's reference is its crystal, relaxed in each functional: body-centred cubic Li. A rate is (kT/h) exp(−barrier/kT), with that prefactor assumed, for a guest that is already at the start. It ignores the hop back, and so is no rate of diffusion. Neighbours lie within 0.45 Å of the sum of the two covalent radii. Charges and volumes are Bader's, and are null where the program warned of unstable basins at or beside the guest, and for Be, whose charges proved erratic. Moments are Hirshfeld's, and in a host that is otherwise no magnet a small one on the cell alone may be an artefact. atoms_near lists those within 3.6 Å of the guest, by their x, y and z from it in Å. band is at the one k-point, and gives each image's distance of the guest from its start in Å, and its energy in eV. Of the other bands, an unfinished one was usually stopped as too high, so its top is no saddle, and one to no well ends under 0.05 eV below its top. band's_warnings are the program's own codes. estimated_change_at_a_relaxed_volume_eV comes from the pressures and the bulk modulus, and isn't included in any value.", "lab_check": "This missed its check. It rests on three loose measurements of Cu's activation energy, with a mark of 25% on average. The last probably includes the energy of solution, and our mean top over the element is 58% under it. We found no value that we could use for amorphous Ta–N, Ta–Si–N, Ti–Si–N, W–N or a carbide. In 32 scored cases in metallic glasses the same barrier was on average 53% off, and too low in all. So these single hops' barriers and rates shouldn't be taken for those of long-range diffusion. No solution energy was checked.", "known_errors": "Sites differ, so in nitrides and carbides a case's mean solution energy has a standard error of about 0.24 eV (34% of its typical size), and its mean barrier one of 0.23 eV (18%). In other hosts those are 0.16 eV (26%) and 0.18 eV (16%). A missed path leaves a barrier too high, and a missed site leaves a solution energy too high and usually its barrier too low. A settling of the glass that no run exposed counts as binding, and leaves a solution energy too low. The later rounds of the search lowered the first round's top by over 0.1 eV in 161 of 791 voids. In 5% of hops the motion across the top is chiefly the host's, so the barrier of the guest's own step may differ. In 15 cases, a search twice as hard from another seed moved 90 solution energies by a mean of 0.24 eV (31% of their mean size): 22 down and 14 up by over 0.1 eV, and at worst by 2.0. It moved 88 barriers by a mean of 0.29 eV (22% of their mean size): 22 down and 24 up by over 0.1 eV, and at worst by 2.5. It moved those 15 cases' mean barriers by a mean of 0.16 eV (12% of their mean size). Going from the one k-point to the mesh moved 1309 barriers of voids and vacancies by a mean of 0.05 eV (5% of their mean size), and a 3×3×3 mesh then moved 16 voids' barriers by a mean of 0.02 eV (1% of their mean size). VASP's r²SCAN, on the same structures, differed from 23 barriers by a mean of 0.005 eV (0.5% of their mean size). The test of a top's order left 13 voids' barriers unchanged, 12 of them in metallic glasses. Three more, in trial cells of nitrides, gave no comparison, as the repeat found a lower start. No larger cell was tried.", "the_host": {"cells": "3 periodic cells with no surface, chosen from four or five for a low energy and no strong Bragg peak, though so small a cell can be partly ordered or demixed. Learned potentials quenched them from the melt (NEP89, under 1 GPa, at about 600 K/ps; PET-MAD-S 1.6 at about 3000 K/ps), with springs to keep hot anions from pairing. The learned PET-MAD-S 1.6 annealed each briefly and kept whichever of 460 or more local disturbances, swaps of unlike atoms among them, lowered it, and r²SCAN relaxed it to about zero stress. Such a glass can still settle further, and a deposited film can be more porous, less pure or crystalline.", "atoms_in_a_cell": {"N": 36, "Ta": 72}, "in_r²SCAN_without_spin": {"density_g_cm3": 14.87, "one_cell's_rough_bulk_modulus_GPa": 240, "states_at_the_Fermi_level_per_eV_and_atom": 0.42, "mean_Bader_charges_e": {"N": -1.76, "Ta": 0.88}}}, "over_the_voids": {"solution_energy_eV": {"count": 6, "mean": {"r²SCAN": -0.24, "PBEsol": -0.29, "RPBE": -0.16}, "r²SCAN's_range": [-1.39, 0.38], "r²SCAN's_standard_error": 0.26, "methods'_agreement_beyond_0.05_eV": {"on_each_member's_sign": {"agree": 5, "disagree": 0, "too_close_to_tell": 1}, "on_each_pair's_order": {"agree": 14, "disagree": 0, "too_close_to_tell": 1}}}, "barrier_eV": {"count": 6, "mean": {"r²SCAN": 1.18, "PBEsol": 1.18, "RPBE": 1.07}, "r²SCAN's_range": [0.43, 2.54], "r²SCAN's_standard_error": 0.3, "methods'_agreement_beyond_0.05_eV": {"on_each_member's_sign": {"agree": 6, "disagree": 0}, "on_each_pair's_order": {"agree": 14, "disagree": 1}}}, "top_over_the_element_eV": {"count": 6, "mean": {"r²SCAN": 0.94, "PBEsol": 0.88, "RPBE": 0.91}, "r²SCAN's_range": [0.72], "r²SCAN's_standard_error": 0.09, "methods'_agreement_beyond_0.05_eV": {"on_each_member's_sign": {"agree": 6, "disagree": 0}, "on_each_pair's_order": {"agree": 11, "disagree": 2, "too_close_to_tell": 2}}}}, "voids": [{"cell": 1, "doubts": ["Some of these results are doubtful; see the notes after them."], "solution_energy_eV": {"r²SCAN": -0.38, "PBEsol": -0.43}, "barrier_eV": {"r²SCAN": 1.28, "PBEsol": 1.31, "RPBE": 1.2}, "top_over_the_element_eV": {"r²SCAN": 0.9, "PBEsol": 0.89, "RPBE": 0.93}, "end_over_start_eV": {"r²SCAN": 0.98, "PBEsol": 0.97, "RPBE": 0.84}, "log10_of_the_hop's_rate_per_s": {"100 °C": {"r²SCAN": -4.4, "PBEsol": -4.9, "RPBE": -3.3, "spread": 1.6}, "400 °C": {"r²SCAN": 3.6, "PBEsol": 3.3, "RPBE": 4.2, "spread": 0.9}}, "host_settled_by_eV": {"r²SCAN": 0.31}, "in_r²SCAN": {"start's_distance_from_the_void_Å": 1.1, "at_the_start": {"neighbours": {"N": {"count": 3, "shortest_Å": 1.96, "mean_Å": 2.09}, "Ta": {"count": 8, "shortest_Å": 2.58, "mean_Å": 2.86}}, "charge_e": 0.85, "volume_Å³": 2.9, "moment_μB": 0.0, "atoms_near": "N 0.55 1.84 0.39; N 0.42 0.37 -1.93; N -2.14 0.86 0.14; N -1.00 -1.07 2.01; Ta -0.88 1.40 1.98; Ta 0.82 -1.71 -1.78; Ta 2.31 1.13 -1.09; Ta -2.54 -1.12 0.56; Ta -0.08 -2.76 0.88; Ta -1.24 2.55 -0.67; Ta -1.55 -0.19 -2.62; Ta 2.03 1.64 1.90; N 2.85 -0.87 -1.39; Ta 0.55 -0.67 3.32"}, "host_atoms_displaced_over_1_Å_at_the_start": {"N": 1}, "rise_in_the_cell's_pressure_on_insertion_GPa": 0.72, "estimated_change_at_a_relaxed_volume_eV": {"solution_energy": -0.01, "barrier": -0.06}, "at_the_top": {"neighbours": {"N": {"count": 2, "shortest_Å": 1.85, "mean_Å": 2.14}, "Ta": {"count": 7, "shortest_Å": 2.54, "mean_Å": 2.7}}, "charge_e": 0.82, "volume_Å³": 2.9, "moment_μB": 0.0, "atoms_near": "N 0.31 -1.17 -1.40; N 0.45 2.38 0.12; Ta -0.48 1.69 1.83; Ta 0.47 -2.49 0.22; Ta -0.95 1.90 -1.41; Ta 1.10 -0.64 2.40; Ta -1.67 -1.44 -1.73; Ta 2.39 1.42 0.61; N -2.08 1.90 0.42; Ta 2.46 -0.77 -1.30; N -2.48 0.53 -1.98; N 2.68 -2.28 0.09"}, "moving_most_across_the_top": "the guest", "at_the_end": {"neighbours": {"N": {"count": 2, "shortest_Å": 1.83, "mean_Å": 1.85}, "Ta": {"count": 7, "shortest_Å": 2.52, "mean_Å": 2.68}}, "charge_e": 0.81, "volume_Å³": 2.7, "moment_μB": 0.0}, "jump_Å": 2.76, "neighbours_left_behind": 8, "other_atoms_that_moved_over_1_Å": ["Ta 1.2"], "band": [[0.0, 0.0], [0.6, 0.02], [1.0, 0.13], [1.0, 0.17], [1.2, 0.36], [1.2, 0.75], [1.5, 0.8], [2.0, 1.06], [2.5, 1.24], [2.7, 1.02], [2.8, 0.85]], "other_bands'_tops_eV": ["1.73 (unfinished)", "3.91 (unfinished)", "1.64 (unfinished)"], "moved_with_spin": false, "rise_in_the_cell's_pressure_from_start_to_top_GPa": 1.17}, "notes_on_the_results": {"doubts": ["The host settled by 0.3 eV around this guest, so its cell is no longer quite the one that other guests met."]}}, {"cell": 1, "solution_energy_eV": {"r²SCAN": -0.24, "PBEsol": -0.37, "RPBE": -0.18}, "barrier_eV": {"r²SCAN": 0.97, "PBEsol": 0.96, "RPBE": 0.93}, "top_over_the_element_eV": {"r²SCAN": 0.72, "PBEsol": 0.59, "RPBE": 0.75}, "end_over_start_eV": {"r²SCAN": 0.35, "PBEsol": 0.6, "RPBE": 0.34}, "log10_of_the_hop's_rate_per_s": {"100 °C": {"r²SCAN": -0.2, "PBEsol": -0.1, "RPBE": 0.3, "spread": 0.5}, "400 °C": {"r²SCAN": 5.9, "PBEsol": 6.0, "RPBE": 6.2, "spread": 0.3}}, "in_r²SCAN": {"start's_distance_from_the_void_Å": 0.4, "at_the_start": {"neighbours": {"N": {"count": 3, "shortest_Å": 1.94, "mean_Å": 2.12}, "Ta": {"count": 9, "shortest_Å": 2.58, "mean_Å": 2.86}}, "charge_e": 0.83, "volume_Å³": 2.8, "moment_μB": 0.0, "atoms_near": "N -0.19 1.30 -1.42; N -1.30 -1.17 -1.29; N -0.80 -0.56 2.02; Ta -2.20 -1.23 0.53; Ta 1.41 -1.65 1.45; Ta 0.01 -0.33 -2.69; Ta 2.01 1.42 -1.20; Ta -0.94 2.59 -0.03; Ta 0.61 0.77 2.75; Ta -0.17 -2.94 -0.99; Ta -2.45 0.61 -1.84; Ta 2.58 -1.57 -1.03; N 1.10 -2.16 -2.48; N 3.00 1.66 0.63; N 2.43 -0.21 2.60"}, "host_atoms_displaced_over_1_Å_at_the_start": {}, "rise_in_the_cell's_pressure_on_insertion_GPa": 0.68, "estimated_change_at_a_relaxed_volume_eV": {"solution_energy": -0.01, "barrier": 0.0}, "at_the_top": {"neighbours": {"N": {"count": 2, "shortest_Å": 1.87, "mean_Å": 2.03}, "Ta": {"count": 7, "shortest_Å": 2.37, "mean_Å": 2.75}}, "charge_e": 0.81, "volume_Å³": 2.8, "moment_μB": 0.0, "atoms_near": "N 1.46 1.17 -0.06; N 0.86 -0.76 1.87; Ta 0.72 1.00 -2.03; Ta -0.29 -2.27 0.88; Ta -0.90 0.29 2.29; N -1.61 0.81 -1.93; Ta -0.02 2.74 0.55; Ta 1.20 -2.13 -1.58; N -2.27 -1.09 1.61; Ta 2.05 1.09 2.03; Ta -2.42 1.93 -0.50; Ta 3.44 -0.03 -0.15; Ta -1.37 -0.82 -3.14"}, "moving_most_across_the_top": "the guest", "at_the_end": {"neighbours": {"N": {"count": 2, "shortest_Å": 1.84, "mean_Å": 1.84}, "Ta": {"count": 8, "shortest_Å": 2.49, "mean_Å": 2.75}}, "charge_e": 0.81, "volume_Å³": 2.5, "moment_μB": 0.0}, "jump_Å": 3.01, "neighbours_left_behind": 8, "other_atoms_that_moved_over_1_Å": [], "band": [[0.0, 0.0], [0.5, 0.31], [1.0, 0.67], [1.6, 0.9], [2.2, 0.67], [2.7, 0.41], [3.0, 0.34]], "other_bands'_tops_eV": ["0.90", "0.90", "1.74 (unfinished)"], "moved_with_spin": false, "rise_in_the_cell's_pressure_from_start_to_top_GPa": 0.12}}, {"cell": 2, "solution_energy_eV": {"r²SCAN": 0.38, "PBEsol": 0.42, "RPBE": 0.39}, "barrier_eV": {"r²SCAN": 0.43, "PBEsol": 0.5, "RPBE": 0.29}, "top_over_the_element_eV": {"r²SCAN": 0.81, "PBEsol": 0.92, "RPBE": 0.68}, "end_over_start_eV": {"r²SCAN": -0.02, "PBEsol": 0.02, "RPBE": 0.06}, "log10_of_the_hop's_rate_per_s": {"100 °C": {"r²SCAN": 7.1, "PBEsol": 6.1, "RPBE": 9.0, "spread": 2.9}, "400 °C": {"r²SCAN": 9.9, "PBEsol": 9.4, "RPBE": 11.0, "spread": 1.6}}, "in_r²SCAN": {"start's_distance_from_the_void_Å": 2.8, "at_the_start": {"neighbours": {"N": {"count": 3, "shortest_Å": 1.83, "mean_Å": 1.98}, "Ta": {"count": 7, "shortest_Å": 2.37, "mean_Å": 2.73}}, "charge_e": 0.82, "volume_Å³": 2.6, "moment_μB": 0.0, "atoms_near": "N 1.55 -0.60 -0.77; N 0.95 0.62 1.54; N -1.27 -1.57 -0.89; Ta -2.13 -0.65 0.81; Ta 2.03 1.45 0.05; Ta -1.05 0.02 -2.45; Ta 1.90 -1.50 1.15; Ta -2.01 2.09 -0.01; Ta -0.27 -0.27 2.94; Ta 0.86 -2.38 -1.63; N -1.82 1.27 2.16; N -1.43 2.10 -1.98; N 1.67 2.44 -1.73; Ta 0.08 2.56 2.28; Ta 0.21 3.53 -0.65"}, "host_atoms_displaced_over_1_Å_at_the_start": {}, "rise_in_the_cell's_pressure_on_insertion_GPa": 1.59, "estimated_change_at_a_relaxed_volume_eV": {"solution_energy": -0.05, "barrier": -0.06}, "at_the_top": {"neighbours": {"N": {"count": 3, "shortest_Å": 1.85, "mean_Å": 2.03}, "Ta": {"count": 7, "shortest_Å": 2.48, "mean_Å": 2.8}}, "charge_e": 0.84, "volume_Å³": 2.7, "moment_μB": 0.0, "atoms_near": "N 1.62 -0.74 -0.51; N 0.99 0.45 1.78; N -1.23 -1.64 -0.61; N -1.49 1.30 -1.45; Ta -2.05 -0.81 1.15; Ta 2.11 1.32 0.34; Ta -0.97 -0.39 -2.47; Ta -1.92 1.99 0.34; Ta 1.92 -1.63 1.39; Ta 0.92 -2.53 -1.38; N 1.71 2.29 -1.44; Ta -0.20 -0.42 3.19; N -1.78 1.15 2.46; Ta 0.31 3.43 -0.33; Ta 0.17 2.41 2.56"}, "moving_most_across_the_top": "N, 2.5 Å from the guest", "at_the_end": {"neighbours": {"N": {"count": 4, "shortest_Å": 1.94, "mean_Å": 2.08}, "Ta": {"count": 6, "shortest_Å": 2.39, "mean_Å": 2.72}}, "charge_e": 0.84, "volume_Å³": 2.7, "moment_μB": 0.0}, "jump_Å": 2.11, "neighbours_left_behind": 6, "other_atoms_that_moved_over_1_Å": ["N 1.6"], "band": [[0.0, 0.0], [0.3, 0.35], [0.4, 0.19], [0.5, 0.0], [1.5, -0.05], [2.0, -0.01], [2.1, 0.03]], "band's_warnings": ["neb_end_point"], "other_bands'_tops_eV": ["0.62", "0.72", "0.62 (unfinished)", "0.72 (unfinished)", "2.13 (unfinished)"], "moved_with_spin": false, "rise_in_the_cell's_pressure_from_start_to_top_GPa": 0.73}}, {"cell": 2, "solution_energy_eV": {"r²SCAN": -0.06, "PBEsol": -0.07, "RPBE": -0.02}, "barrier_eV": {"r²SCAN": 0.84, "PBEsol": 0.84, "RPBE": 0.79}, "top_over_the_element_eV": {"r²SCAN": 0.78, "PBEsol": 0.77, "RPBE": 0.77}, "end_over_start_eV": {"r²SCAN": 0.76, "PBEsol": 0.73, "RPBE": 0.77}, "log10_of_the_hop's_rate_per_s": {"100 °C": {"r²SCAN": 1.6, "PBEsol": 1.5, "RPBE": 2.2, "spread": 0.7}, "400 °C": {"r²SCAN": 6.9, "PBEsol": 6.9, "RPBE": 7.2, "spread": 0.3}}, "in_r²SCAN": {"start's_distance_from_the_void_Å": 0.3, "at_the_start": {"neighbours": {"N": {"count": 3, "shortest_Å": 1.8, "mean_Å": 1.89}, "Ta": {"count": 8, "shortest_Å": 2.55, "mean_Å": 2.77}}, "charge_e": 0.82, "volume_Å³": 2.5, "moment_μB": 0.0, "atoms_near": "N -0.31 1.75 0.27; N -0.79 -1.68 -0.18; N 1.66 -0.67 -0.88; Ta -0.90 1.60 -1.77; Ta 1.12 -2.26 0.48; Ta 2.45 0.69 0.48; Ta 0.21 -1.36 -2.24; Ta -1.76 -1.02 1.77; Ta 0.46 1.14 2.55; Ta -2.57 -1.10 -1.10; N -3.17 -0.09 0.65; N -1.48 -0.35 -2.89; Ta 1.34 2.98 -0.53; N -1.60 0.89 2.87; Ta 2.05 0.77 -2.65; N 1.95 2.46 1.47"}, "host_atoms_displaced_over_1_Å_at_the_start": {}, "rise_in_the_cell's_pressure_on_insertion_GPa": 1.35, "estimated_change_at_a_relaxed_volume_eV": {"solution_energy": -0.04, "barrier": 0.0}, "at_the_top": {"neighbours": {"N": {"count": 3, "shortest_Å": 1.75, "mean_Å": 1.99}, "Ta": {"count": 7, "shortest_Å": 2.34, "mean_Å": 2.75}}, "charge_e": 0.83, "volume_Å³": 2.6, "moment_μB": 0.0, "atoms_near": "N 1.25 1.21 -0.10; N -1.86 -0.67 0.36; N 0.50 -2.12 -0.49; Ta -0.53 -1.71 1.52; N -1.58 1.86 -0.29; Ta 0.54 1.08 -2.15; N -0.24 0.35 2.50; Ta -1.31 -1.69 -1.45; Ta -1.99 1.11 1.72; Ta -0.01 2.89 0.45; Ta 1.82 0.61 2.23; Ta -2.87 0.52 -1.08; N -0.15 -0.86 -3.19; N 3.00 -1.18 -1.27; Ta 1.52 -1.85 -2.53; Ta 2.39 -2.69 0.16"}, "moving_most_across_the_top": "the guest", "at_the_end": {"neighbours": {"N": {"count": 4, "shortest_Å": 1.78, "mean_Å": 2.01}, "Ta": {"count": 7, "shortest_Å": 2.46, "mean_Å": 2.66}}, "charge_e": 0.83, "volume_Å³": 2.4, "moment_μB": 0.0}, "jump_Å": 1.93, "neighbours_left_behind": 6, "other_atoms_that_moved_over_1_Å": [], "band": [[0.0, 0.0], [0.3, 0.13], [0.7, 0.41], [1.1, 0.7], [1.5, 0.82], [1.7, 0.77], [1.9, 0.71]], "other_bands'_tops_eV": ["2.14", "2.52", "2.58", "2.91 (unfinished)", "3.14 (unfinished)"], "proposed_paths_that_gave_no_band": 1, "moved_with_spin": false, "rise_in_the_cell's_pressure_from_start_to_top_GPa": -0.01}}, {"cell": 3, "doubts": ["Some of these results are doubtful; see the notes after them."], "solution_energy_eV": {"r²SCAN": -1.39, "PBEsol": -1.49, "RPBE": -1.22}, "barrier_eV": {"r²SCAN": 2.54, "PBEsol": 2.5, "RPBE": 2.33}, "top_over_the_element_eV": {"r²SCAN": 1.15, "PBEsol": 1.01, "RPBE": 1.1}, "end_over_start_eV": {"r²SCAN": 1.18, "PBEsol": 1.23, "RPBE": 0.87}, "log10_of_the_hop's_rate_per_s": {"100 °C": {"r²SCAN": -21.5, "PBEsol": -20.9, "RPBE": -18.5, "spread": 3.0}, "400 °C": {"r²SCAN": -5.9, "PBEsol": -5.6, "RPBE": -4.3, "spread": 1.6}}, "host_settled_by_eV": {"r²SCAN": 1.31}, "in_r²SCAN": {"start's_distance_from_the_void_Å": 0.1, "at_the_start": {"neighbours": {"N": {"count": 3, "shortest_Å": 2.06, "mean_Å": 2.09}, "Ta": {"count": 10, "shortest_Å": 2.73, "mean_Å": 2.93}}, "charge_e": 0.85, "volume_Å³": 2.8, "moment_μB": 0.0, "atoms_near": "N 1.47 -0.90 1.12; N -1.49 1.27 -0.74; N 1.39 1.32 -0.91; Ta -0.75 -2.40 -1.06; Ta -1.43 2.03 1.15; Ta 2.73 0.45 0.28; Ta 1.20 -0.20 -2.60; Ta -1.83 -0.05 -2.23; Ta 0.33 0.05 2.91; Ta -0.07 2.33 -1.91; Ta 0.17 -2.45 1.76; Ta -2.50 -1.31 1.10; N 0.38 2.29 2.09; Ta 2.24 -2.38 -0.39; N 1.07 -2.41 -2.15; N -3.17 0.67 1.34"}, "host_atoms_displaced_over_1_Å_at_the_start": {"N": 1}, "rise_in_the_cell's_pressure_on_insertion_GPa": 0.28, "estimated_change_at_a_relaxed_volume_eV": {"solution_energy": -0.01, "barrier": -0.04}, "at_the_top": {"neighbours": {"N": {"count": 2, "shortest_Å": 1.73, "mean_Å": 1.77}, "Ta": {"count": 7, "shortest_Å": 2.37, "mean_Å": 2.66}}, "charge_e": 0.8, "volume_Å³": 2.4, "moment_μB": 0.0, "atoms_near": "N 1.02 1.26 -0.59; N -0.70 0.48 1.59; Ta -0.26 -1.72 1.61; Ta 0.72 -0.08 -2.27; Ta 1.13 1.94 1.33; Ta -2.61 0.46 0.07; Ta -0.65 2.46 -1.13; N -2.09 -1.75 0.75; Ta 1.59 -2.27 -0.77; Ta -1.66 -2.00 -1.31; N -0.16 -3.30 -0.11; N -2.39 2.56 0.00; Ta -2.01 0.35 -2.84"}, "moving_most_across_the_top": "the guest", "at_the_end": {"neighbours": {"N": {"count": 3, "shortest_Å": 1.87, "mean_Å": 1.94}, "Ta": {"count": 9, "shortest_Å": 2.66, "mean_Å": 2.98}}, "charge_e": 0.85, "volume_Å³": 2.8, "moment_μB": 0.0}, "jump_Å": 2.72, "neighbours_left_behind": 8, "other_atoms_that_moved_over_1_Å": ["Ta 1.3"], "band": [[0.0, 0.0], [0.4, 0.32], [0.9, 1.16], [1.6, 1.87], [2.5, 2.56], [2.9, 2.32], [3.1, 2.23], [3.1, 1.81], [3.0, 1.63], [2.7, 1.29], [2.7, 1.34]], "band's_warnings": ["neb_end_point"], "other_bands'_tops_eV": ["2.92 (unfinished)", "3.19 (unfinished)", "4.11 (unfinished)"], "moved_with_spin": false, "rise_in_the_cell's_pressure_from_start_to_top_GPa": 0.8}, "notes_on_the_results": {"doubts": ["The host settled by 1.3 eV around this guest, so its cell is no longer quite the one that other guests met."]}}, {"cell": 3, "doubts": ["Some of these results are doubtful; see the notes after them."], "solution_energy_eV": {"PBEsol": 0.16, "RPBE": 0.35}, "barrier_eV": {"r²SCAN": 1.04, "PBEsol": 0.95, "RPBE": 0.86}, "top_over_the_element_eV": {"PBEsol": 1.11, "RPBE": 1.21}, "end_over_start_eV": {"r²SCAN": 0.68, "PBEsol": 0.49, "RPBE": 0.43}, "log10_of_the_hop's_rate_per_s": {"100 °C": {"r²SCAN": -1.1, "PBEsol": 0.0, "RPBE": 1.3, "spread": 2.4}, "400 °C": {"r²SCAN": 5.4, "PBEsol": 6.0, "RPBE": 6.7, "spread": 1.3}}, "host_settled_by_eV": {"r²SCAN": 1.21}, "in_r²SCAN": {"start's_distance_from_the_void_Å": 0.4, "at_the_start": {"neighbours": {"N": {"count": 4, "shortest_Å": 1.89, "mean_Å": 2.07}, "Ta": {"count": 8, "shortest_Å": 2.41, "mean_Å": 2.71}}, "charge_e": 0.83, "volume_Å³": 2.5, "moment_μB": 0.0, "atoms_near": "N 0.25 -1.04 -1.56; N 1.45 1.18 -0.61; N -1.89 -0.57 0.77; N -0.38 1.78 1.42; Ta -0.42 -0.24 2.37; Ta 0.22 1.12 -2.30; N 0.49 -2.00 1.57; Ta -1.85 -0.81 -1.66; Ta 1.91 1.17 1.42; Ta 2.36 -0.70 -1.03; Ta -2.35 1.49 0.24; Ta -1.30 -2.62 0.66; Ta 0.26 2.98 -0.19; Ta 2.53 -1.38 2.03"}, "host_atoms_displaced_over_1_Å_at_the_start": {"N": 1}, "rise_in_the_cell's_pressure_on_insertion_GPa": 0.65, "estimated_change_at_a_relaxed_volume_eV": {"solution_energy": -0.01, "barrier": -0.01}, "at_the_top": {"neighbours": {"N": {"count": 3, "shortest_Å": 2.13, "mean_Å": 2.2}, "Ta": {"count": 9, "shortest_Å": 2.48, "mean_Å": 2.83}}, "charge_e": 0.82, "volume_Å³": 2.8, "moment_μB": 0.0, "atoms_near": "N -0.40 0.46 -2.04; N 0.29 0.12 2.14; N 2.06 -0.97 -0.30; Ta 1.70 0.89 -1.56; Ta -2.21 -1.26 0.13; Ta -1.37 1.38 1.81; Ta 2.23 0.14 1.46; Ta 0.54 -2.63 0.35; Ta -0.57 -1.68 -2.30; N -2.76 0.85 0.36; Ta 1.11 2.60 0.89; N 0.70 2.72 -1.09; Ta -0.97 -1.55 2.69; Ta -2.50 0.69 -2.07; N -1.45 -3.01 1.05; N 1.33 -0.97 -3.19"}, "moving_most_across_the_top": "N, 2.2 Å from the guest", "at_the_end": {"neighbours": {"N": {"count": 1, "shortest_Å": 1.95, "mean_Å": 1.95}, "Ta": {"count": 8, "shortest_Å": 2.44, "mean_Å": 2.75}}, "charge_e": 0.8, "volume_Å³": 2.9, "moment_μB": 0.0}, "jump_Å": 2.42, "neighbours_left_behind": 8, "other_atoms_that_moved_over_1_Å": ["N 2.8", "Ta 1.2"], "band": [[0.0, 0.0], [0.8, 0.17], [1.2, 0.93], [1.5, 0.95], [1.7, 1.1], [1.5, 0.52], [1.0, 0.35], [0.8, 0.75], [1.1, 0.38], [1.8, 0.84], [2.4, 0.64]], "band's_warnings": ["neb_end_point"], "other_bands'_tops_eV": ["1.23 (unfinished)", "2.07 (unfinished)", "2.09 (unfinished)", "2.12 (unfinished)"], "moved_with_spin": false, "rise_in_the_cell's_pressure_from_start_to_top_GPa": 0.38}, "notes_on_the_results": {"doubts": ["The motion across the top is chiefly that of other atoms, so the barrier of the hopping atom's own step may differ.", "The host settled by 1.2 eV around this guest, so its cell is no longer quite the one that other guests met."]}}], "run_times": ["a search for paths on the learned potential PET-MAD-S 1.6 (109 atoms): 4,671 s on 16 vCPUs (AMD EPYC).", "r²SCAN relaxations and elastic bands in our DFT code, for a guest in a void, 13 runs (109 atoms): 34 to 92 s each on one H200.", "searches for saddles and their ends with a learned potential, and not DFT, 6 runs (109 atoms): 55 to 193 s each on one shared H100.", "searches for lower electronic states, and single points in r²SCAN, PBEsol and RPBE, in our DFT code, 10 runs (108 to 109 atoms): 47 to 155 s each on one H200.", "a search for paths on the learned potential PET-MAD-S 1.6 (109 atoms): 1,434 s on 4 vCPUs (AMD EPYC).", "r²SCAN relaxations and elastic bands in our DFT code, for a guest in a void, 2 runs (109 atoms): 22 to 31 s each on one H100.", "searches for lower electronic states, and single points in r²SCAN, PBEsol and RPBE, in our DFT code, 2 runs (108 to 109 atoms): 56 to 155 s each on one H100.", "r²SCAN relaxation of an element's crystal in our DFT code (1 atoms): 8 s on 8 vCPUs (AMD EPYC).", "PBEsol relaxation of an element's crystal in our DFT code (1 atoms): 7 s on 8 vCPUs (AMD EPYC).", "RPBE relaxation of an element's crystal in our DFT code (1 atoms): 6 s on 8 vCPUs (AMD EPYC)."]}